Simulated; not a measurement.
{"formula": "V5W2Mo4", "space_group": "C2/m", "property": "Bader charges", "method": {"name": "r²SCAN, with Bader's analysis of the density", "program": "our DFT code", "known_error": "In our tests on over 100 crystals, our DFT code's and VASP's mean charges of an element differed by 0.01 e in the median, and by about 0.3 e at most, in perchlorates, where our DFT code's match a calculation with all the electrons."}, "notes": ["Sites are numbered by element in the order of the structure's list, and are given only where an element's atoms differ by 0.05 e or more.", "A Bader charge is not an oxidation state: in a salt it's usually smaller, and in an alloy it also counts how the atoms share the space.", "Our own script averages the atoms' charges, and gives any maximum of the density on a bond between two like atoms of a non-metal or metalloid to those atoms.", "Electrons between the atoms, as in an electride, count as an atom's unless the density has a maximum there.", "The values leave out spin–orbit coupling."], "values": {"mean_charges_e": {"V": 0.51, "W": -0.4, "Mo": -0.43}, "charges_of_unlike_sites_e": {"V1": 0.45, "V2": 0.53, "V3": 0.5, "Mo1": -0.38, "Mo2": -0.48}, "mean_basin_volumes_Å3": {"V": 11.6, "W": 17.4, "Mo": 16.8}}, "structure": {"cell": {"a": 15.712, "b": 3.081, "c": 6.852, "beta": 105.03}, "sites": [["V", "2a", 0, 0, 0], ["V", "4i", 0.1801, 0, 0.9101], ["V", "4i", 0.4549, 0, 0.274], ["W", "4i", 0.274, 0, 0.3581], ["Mo", "4i", 0.0888, 0, 0.4527], ["Mo", "4i", 0.3656, 0, 0.8262]], "relaxed_in": "r²SCAN", "starting_structure": "a calculated one from the Alexandria database"}, "ground_state": {"method": "r²SCAN", "program": "our DFT code", "energy_above_hull_meV_per_atom": 27, "magnetic_order": "none"}, "run_times": {"this_property": ["Our DFT code, r²SCAN single point with Bader charges (11 atoms, 648 k-points): 21 s on 16 vCPUs (AMD EPYC)."]}}